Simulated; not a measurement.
{"formula": "C4H12F6N10Si", "space_group": "P-1", "property": "orbital make-up of the electronic states", "method": {"name": "r²SCAN+rVV10, with Löwdin's projections of the states", "program": "our DFT code", "known_error": "In our tests on 61 crystals, our DFT code and VASP agreed within 0.05 eV on a centre and 1 point on a share nine times in ten, but another choice of orbitals often changes a share by 10 to 60% of itself, and typically moves a centre by 0.1 eV, or by 0.3 for an early metal's d and 0.7 for a metal's p."}, "notes": ["Our DFT code projects the states on free atoms' orbitals, made orthogonal by Löwdin's method, and our own script averages over energy, so counts and shares are approximate.", "A shell's centre is the mean energy of the middle 80% of its filled states, over all its element's atoms, and its marks are the means around their 10% and 90% points. Its count includes its share of the bonds, so a formally empty shell has one too.", "Energies are from the valence-band top, and states are counted down to −12 eV. A shell may have gaps between its marks, so its centre is a mean and needn't be a level. Weight in a distant band can pull a mark far out, and the centre too.", "The shares of the highest filled and the lowest empty state are means over any states that are degenerate with them. Those within 0.3 eV can differ, since a flatter band nearby can outweigh that state.", "The rest of the states lies in shells that aren't named, such as most elements' outer s, or in no orbital, as between the atoms.", "The remaining notes are on the crystal's structure and ground state.", "In a crystal of molecules, the gap in r²SCAN+rVV10 was typically 35 to 45% narrower than by G₀W₀ in our tests."], "caution": "Some of these results are doubtful; see the notes after them.", "structure": {"cell": {"a": 6.086, "b": 7.372, "c": 7.385, "alpha": 97.72, "beta": 106.95, "gamma": 110.67}, "sites": [["Si", "1a", 0, 0, 0], ["C", "2i", 0.1478, 0.7795, 0.4989], ["C", "2i", 0.2475, 0.4075, 0.6925], ["N", "2i", 0.0925, 0.4675, 0.7529], ["N", "2i", 0.0977, 0.2478, 0.5351], ["N", "2i", 0.159, 0.6457, 0.3696], ["N", "2i", 0.342, 0.9335, 0.6418], ["N", "2i", 0.4966, 0.484, 0.768], ["H", "2i", 0.1344, 0.5935, 0.8552], ["H", "2i", 0.1538, 0.1735, 0.4431], ["H", "2i", 0.31, -0.008, 0.7591], ["H", "2i", 0.4038, 0.575, 0.2929], ["H", "2i", 0.408, 0.3828, 0.1273], ["H", "2i", 0.4839, 0.0652, 0.3278], ["F", "2i", 0.0381, 0.7865, 0.9452], ["F", "2i", 0.1607, 0.0368, 0.2425], ["F", "2i", 0.2743, 0.1317, 0.9721]], "relaxed_in": "r²SCAN+rVV10", "starting_structure": "a calculated one from the Materials Project"}, "values": {"filled_shells": {"Si 3p": {"electrons_per_atom": 0.6, "centre_eV": -7.09, "lower_mark_eV": -8.0, "upper_mark_eV": -6.1}, "C 2p": {"electrons_per_atom": 1.9, "centre_eV": -7.15, "lower_mark_eV": -10.9, "upper_mark_eV": -3.3}, "N 2p": {"electrons_per_atom": 3.7, "centre_eV": -5.82, "lower_mark_eV": -10.2, "upper_mark_eV": -1.2}, "H 1s": {"electrons_per_atom": 0.4, "centre_eV": -8.47, "lower_mark_eV": -10.7, "upper_mark_eV": -6.7}, "F 2p": {"electrons_per_atom": 5.6, "centre_eV": -5.01, "lower_mark_eV": -7.7, "upper_mark_eV": -3.4}}, "shares_within_0.3_eV_of_the_valence_band_top_percent": {"N 2p": 88, "C 2p": 9, "the rest": 2}, "shares_within_0.3_eV_of_the_conduction_band_bottom_percent": {"N 2p": 45, "C 2p": 44, "H 1s": 1, "the rest": 9}, "shares_of_the_highest_filled_state_percent": {"N 2p": 88, "C 2p": 10, "the rest": 2}, "shares_of_the_lowest_empty_state_percent": {"N 2p": 45, "C 2p": 43, "H 1s": 1, "the rest": 10}}, "ground_state": {"method": "r²SCAN+rVV10", "program": "our DFT code", "energy_above_hull_meV_per_atom": 79, "magnetic_order": "none"}, "notes_on_the_results": {"notes": ["What a shell has below the lowest energy that is counted, as in the 2s bands of N, O and F, is left out, so its count can be short. That limit may run through a band here, so the marks and centres of C 2p, N 2p and H 1s may depend on it."]}, "run_times": {"this_property": ["Our DFT code, r²SCAN+rVV10 single point with density of states (33 atoms, 80 k-points, 792-point k-mesh for the density of states): 59 s on 16 vCPUs (AMD EPYC)."]}}